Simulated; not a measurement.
{"material": "amorphous Si₇₀K₃₀ oxide", "nominal_atomic_percent": {"K": 11.76, "O": 60.78, "Si": 27.45}, "how_its_cells_were_made": "The learned potential PET-MAD-S 1.6 cooled 6 melts of about 102 atoms (starting temperature 3500 to 4400 K) at 77 to 96 K/ps, with its pressure corrected to DFT's, to 45% of their starting temperature, and then to 300 K in a few ps. VASP, in r²SCAN+rVV10 without spin, then relaxed each glass's atoms and volume at 0 K. Springs kept the hot anions from pairing. So fast a quench leaves more disorder than a real glass has, and the composition may really crystallise or unmix.", "cells": 6, "density": {"method": "The volume that VASP's r²SCAN+rVV10 gave after the learned potential's quench.", "known_error": "It was 4% from the measured density (root mean square) in 45 oxide glasses and dense films.", "caution": "Some of these results are doubtful; see the notes after them.", "g_per_cm3": 2.27, "notes_on_the_results": {"caution": ["In cell 2, 9.4% of the volume lies over 2.2 Å from any atom, where another cell of this glass has 3%. Such holes can put the density, the conductivity and the dielectric constants far under a dense film's."]}}, "thermal_conductivity": {"method": "Calculated by the harmonic theory of Allen and Feldman, in r²SCAN+rVV10 without spin, by our plane-wave PAW DFT code. That relaxed each cell's atoms again at its volume, to 0.003 eV/Å, and found its force constants by perturbation theory, at 500 eV and Γ. They were interpolated to 4×4×4 wavevectors, with the long-ranged forces of the Born charges. A mode's diffusivity sums its couplings to the others by the heat flux, and we gave that sum's delta function a Gaussian's standard deviation of 1.3 meV, which is four spacings of the lower half of the modes. The modes have Bose–Einstein statistics, and the structure is frozen at every temperature. Anharmonicity, the long free paths of sound waves, any electrons' heat and a film's interfaces are left out.", "known_error": "It usually reads low, and it failed its check on films. For about 55 bulk oxide glasses at room temperature, it gave a median 0.8 of the measured value, and 0.65 to 1.1 for eight in ten. About a quarter of those were measured as diffusivities, which we multiplied by our own heat capacities. For 19 oxide and nitride films the median was 0.8 too, but that range was 0.5 to 1.6, and it predicted the changes between one laboratory's films no better than assuming none. In–Zn and In–Ga–Zn oxides read 0.45 to 0.75, and no oxide of Hf or Zr could be checked. Other temperatures are nearly unchecked, and the cold values can be much lower still, as Si₃N₄'s was at 100 K.", "numerical_tests": "In tests on three to fourteen oxide cells each, other k-points, a higher cutoff or HSE06 moved the value at 300 K by under 2%. Twice the atoms moved Al₂O₃'s by 2%, and SiO₂'s by −1 ± 8%. VASP's force constants, with our own sum, agreed within 3% in two cells.", "cautions": ["Some of these results are doubtful; see the notes after them."], "at_300_k_w_per_m_k": 0.625, "its_standard_error_over_the_cells": 0.02, "by_cell_at_300_k_w_per_m_k": {"1": 0.66, "2": 0.537, "3": 0.613, "4": 0.682, "5": 0.641, "6": 0.619}, "thermal_diffusivity_at_300_k_mm2_per_s": 0.377, "by_temperature_w_per_m_k": {"100 K": 0.35, "150 K": 0.455, "200 K": 0.529, "250 K": 0.583, "300 K": 0.625, "400 K": 0.684, "500 K": 0.723, "600 K": 0.748}, "notes_on_the_results": {"cautions": ["In cells 2, 3 and 5, some interpolated modes away from Γ are imaginary, and are left out."]}}, "minimum_thermal_conductivity": {"method": "Cahill and Pohl's formula, for comparison, with the speeds of sound from Voigt's averages of VASP's r²SCAN+rVV10 elastic constants. For those a learned potential proposed how the ions follow a strain.", "known_error": "For about 75 oxides and nitrides, the value at 300 K was a median 1.0 times the measured one, and 0.7 to 1.6 for eight in ten. Such cells' Young's moduli average about a fifth under the measured ones, so the speeds are probably a tenth low.", "longitudinal_and_transverse_speeds_km_per_s": [4.56, 2.72], "at_300_k_w_per_m_k": 0.8, "at_high_temperature_w_per_m_k": 0.87}, "thermodynamics": {"method": "Our harmonic sums over the same r²SCAN+rVV10 modes of our DFT code, at constant volume.", "known_error": "They weren't checked against measurements. They leave out anharmonicity, expansion, the glass transition and the configurational entropy.", "heat_capacity_j_per_g_k": {"100 K": 0.323, "150 K": 0.458, "200 K": 0.566, "250 K": 0.656, "300 K": 0.73, "400 K": 0.843, "500 K": 0.92, "600 K": 0.971}, "vibrational_entropy_at_300_k_j_per_k_and_mole_of_atoms": 18.1, "zero_point_energy_mev_per_atom": 91.9}, "vibrations": {"method": "Our sums over the same harmonic r²SCAN+rVV10 modes and Allen–Feldman diffusivities of our DFT code, with the cells pooled. A participation ratio is 1 where all atoms share a mode's energy equally.", "known_error": "They weren't checked against measurements. In four cells of various glasses, VASP's wavenumbers agreed within about 5 cm⁻¹ (root mean square). So small a cell describes the lowest band poorly, and overstates a localised mode's participation ratio.", "columns": ["per cent of the modes", "their mean diffusivity in mm²/s", "per cent of the conductivity at 300 K", "their mean participation ratio at Γ", "per cent of the infrared intensity at Γ, by the Born charges of every cell"], "by_wavenumber_per_cm": {"0 to 100": [11.6, 0.576, 27.0, 0.22, 0.9], "100 to 200": [15.3, 0.469, 28.3, 0.31, 2.0], "200 to 300": [11.1, 0.347, 14.1, 0.41, 1.5], "300 to 400": [11.8, 0.318, 12.2, 0.43, 3.9], "400 to 500": [10.6, 0.305, 9.2, 0.43, 9.5], "500 to 600": [4.6, 0.169, 1.9, 0.33, 2.3], "600 to 700": [4.8, 0.236, 2.2, 0.29, 3.2], "700 to 800": [6.7, 0.214, 2.2, 0.28, 7.0], "800 to 900": [3.7, 0.096, 0.5, 0.16, 4.6], "900 to 1000": [5.0, 0.09, 0.4, 0.12, 26.2], "1000 to 1100": [8.2, 0.21, 1.2, 0.22, 25.6], "1100 to 1200": [6.2, 0.252, 0.8, 0.18, 12.5], "1200 to 1300": [0.5, 0.069, 0.0, 0.04, 1.0]}}, "dielectric_response": {"method": "Perturbation theory in r²SCAN+rVV10 by our DFT code, on a shifted 2×2×2 mesh, with the ions' part from the harmonic modes at Γ. One soft mode can dominate that part in a cell, so these are medians over every cell.", "known_error": "These weren't themselves checked against measurements. In 356 oxide cells both constants were a median 2% above those of a method in VASP, whose static constant erred by about 25% against measured oxides. That one was 1.6 to 1.8 times too high for five of nine films with much La or Zr, and only 0.4 to 0.6 of the four highest measured constants, those of Nb₂O₅, SrTa₂O₆, LaLuO₃ and a bismuth borate.", "electronic_dielectric_constant": 2.17, "static_dielectric_constant": 6.12, "mean_born_charges_e": {"K": 1.17, "O": -1.59, "Si": 3.03}}, "run_times": ["r²SCAN+rVV10 relaxation, perturbation theory with a field and Allen–Feldman sums in our DFT code, 6 runs (102 atoms): 483 to 579 s each on 16 vCPUs (AMD EPYC)."]}